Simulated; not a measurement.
{"formula": "FeNi3Al4", "space_group": "P4/mmm", "property": "magnetic ordering temperature, exchange couplings and magnons", "method": {"name": "r²SCAN linear response, with a classical Monte Carlo", "program": "The DFT code and UppASD 6.0.2"}, "notes": ["The spins are turned slightly, with all the electrons free to relax, and the energy is mapped on E = −Σ J e·e over pairs of unit vectors, so a positive J favours parallel spins.", "The Curie–Weiss temperature is much rougher than an ordering temperature, and can have the wrong sign where couplings compete.", "A coupling's neighbours are the number of such pairs that an atom of its first site has, on average.", "The remaining notes are on the crystal's structure and ground state.", "r²SCAN puts the magnetic metals Cr, Fe and Co too low in energy beside many of their compounds, so one that has been made can seem unstable, most of all where that element is among its competing phases.", "r²SCAN can give a metal moments that are too large, or that the real one lacks, and can choose the wrong order."], "caution": "Some of these results are doubtful; see the notes after them.", "structure": {"cell": {"a": 2.849, "c": 11.797}, "sites": [["Fe", "1a", 0, 0, 0], ["Ni", "1b", 0, 0, 0.5], ["Ni", "2g", 0, 0, 0.2559], ["Al", "2h", 0.5, 0.5, 0.1333], ["Al", "2h", 0.5, 0.5, 0.3782]], "relaxed_in": "r²SCAN", "starting_structure": "a calculated one from the Alexandria database"}, "values": {"neel_temperature_K": 224, "mean_field_temperature_K": 388, "curie_weiss_temperature_K": -56, "model_keeps_the_order": true, "magnon_bandwidth_meV": 261, "fastest_magnon_speed_km_per_s": 63, "mean_spins_with_what_they_induce_μB": {"Fe": 2.2}, "chief_couplings": [{"pair": "Fe–Fe", "distance_Å": 2.85, "neighbours": 2, "spins": "parallel", "J_meV": 36.0}, {"pair": "Fe–Fe", "distance_Å": 2.85, "neighbours": 2, "spins": "opposed", "J_meV": -6.4}, {"pair": "Fe–Fe", "distance_Å": 4.03, "neighbours": 4, "spins": "opposed", "J_meV": -21.3}, {"pair": "Fe–Fe", "distance_Å": 5.7, "neighbours": 2, "spins": "parallel", "J_meV": 5.9}, {"pair": "Fe–Fe", "distance_Å": 5.7, "neighbours": 2, "spins": "parallel", "J_meV": -1.2}, {"pair": "Fe–Fe", "distance_Å": 6.37, "neighbours": 8, "spins": "half opposed", "J_meV": -2.9}, {"pair": "Fe–Fe", "distance_Å": 8.06, "neighbours": 4, "spins": "parallel", "J_meV": 1.8}, {"pair": "Fe–Fe", "distance_Å": 11.8, "neighbours": 2, "spins": "parallel", "J_meV": -3.7}, {"pair": "Fe–Fe", "distance_Å": 12.14, "neighbours": 8, "spins": "half opposed", "J_meV": 2.1}]}, "ground_state": {"method": "r²SCAN", "program": "dft", "energy_above_hull_meV_per_atom": 26, "magnetic_order": "antiferromagnetic"}, "notes_on_the_results": {"notes": ["In this calculation it is a metal.", "All of one atom's couplings add up to: Fe +193 meV. In such a sum each counts as positive where it favours this order. The model fades them out between 12 and 24 Å, and each sum is of the faded ones, though the chief couplings are given whole. Pairs that the crystal's symmetry relates have different couplings in this order, which no Heisenberg model on a rigid lattice would give. One cause may be that the order strains the cell, so that the pairs' lengths differ from those listed by up to 0.09 Å. The couplings are therefore averaged for all but the magnons, and then add up to: Fe +100 meV. In the model, parallel spins lie 57 meV per spin above this order, with the structure held.", "In the model this order is stable against every small turn, so no spiral, canting or other order lies lower.", "Couplings that oppose this order cancel 43% of those that favour it. The Monte Carlo's figure is sensitive to errors in that share.", "The magnons are from linear spin-wave theory without anisotropy. The long waves' speed in the slowest direction couldn't be settled. The higher magnons would be broadened by the electrons' spin flips.", "The response is on a k-mesh of 576 points, with a smearing of 0.1 eV.", "A metal's distant couplings converge slowly. In our test on 142 metals of up to 16 atoms, by the force theorem, a k-mesh 1.5 times as fine, with the couplings faded out by 36 Å, changed the mean-field temperature by a median 1%. It changed those stiffnesses and magnon speeds that we would give as values by a median 3%, and one in ten by over 14%, and it reversed the order's stability against small turns in 9 of the metals.", "The remaining notes are on the crystal's structure and ground state.", "In its magnetic order, a distortion strains the crystal by up to 1.7%, which is averaged out in the structure that is given."]}, "run_times": {"this_property": ["r²SCAN single point (16 atoms, 80 k-points, spin-polarised, light settings): 12 s on 4 vCPUs (AMD EPYC).", "r²SCAN single point with exchange couplings (16 atoms, 576 k-points, spin-polarised): 12 min on 16 vCPUs (Intel Xeon).", "UppASD, classical Heisenberg Monte Carlo temperature scan with the model's ground state and spin waves (2 spins and 584 couplings per cell, supercells of some thousands of spins): 4.5 min on 2 vCPUs (AMD EPYC).", "Together these used 3.3 vCPU-hours."]}}